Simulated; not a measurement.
{"formula": "ScVO4", "space_group": "Cmcm", "property": "dielectric response", "method": {"name": "r²SCAN perturbation theory, at 0 K", "program": "dft", "known_error": "In our tests against measurements, in r²SCAN, electronic permittivities under 5, in transition metals' compounds, were typically 10% off (4 crystals), and static ones under 20 were 4% off (85, mostly measured at room temperature)."}, "notes": ["The indices and the reflectance, at normal incidence, hold well below the gap and above the vibrations, and the polarisability is by Clausius and Mossotti's relation. A single permittivity is a mean over directions, and the single index and the reflectance follow from the mean electronic permittivity. The principal indices are listed lowest first, and the birefringence is their spread.", "Tensors have x along a and y in the plane of a and b, and a Born tensor is that of the atom at its site's listed position, with a row for each direction of the field. An element's sites are numbered in the structure's order.", "The listed frequencies are harmonic, at Γ and transverse, with each degenerate set given once. Stability away from Γ wasn't calculated.", "The remaining notes are on the crystal's structure and ground state.", "In our tests on thirteen oxides of pentavalent V, the gap in r²SCAN was from 13% narrower than the measured one to 30% wider, and more often wider."], "values": {"static_permittivity": 13.4, "electronic_permittivity": 4.12, "ionic_permittivity": 9.26, "refractive_index": 2.03, "principal_refractive_indices": [1.99, 2.038, 2.064], "birefringence": 0.073, "reflectance_below_the_gap": 0.116, "electronic_polarisability_Å3_per_formula_unit": 9.51, "static_permittivity_tensor": [[14.8, 0, 0], [0, 12.6, 0], [0, 0, 12.7]], "electronic_permittivity_tensor": [[4.26, 0, 0], [0, 4.15, 0], [0, 0, 3.96]], "born_charges_e": [{"site": "Sc", "mean": 4.53, "tensor": [[4.43, 0, 0], [0, 4.77, -1.39], [0, 1.22, 4.39]]}, {"site": "V", "mean": 3.99, "tensor": [[4.42, 0, 0], [0, 3.93, 0], [0, 0, 3.63]]}, {"site": "O1", "mean": -1.84, "tensor": [[-0.77, 0, 0], [0, -2.64, -1.14], [0, -1.64, -2.1]]}, {"site": "O2", "mean": -2.42, "tensor": [[-3.65, 1.32, 0], [1.55, -1.71, 0], [0, 0, -1.91]]}], "infrared_active_frequencies_cm-1": [142, 159, 191, 283, 302, 335, 347, 362, 395, 398, 413, 673, 744, 850, 934], "permittivity_that_each_adds": [0.68, 0.62, 0.55, 1.75, 1.76, 1.15, 0.33, 0.02, 0.23, 0.04, 0.57, 0.81, 0.3, 0.33, 0.14], "other_optical_frequencies_cm-1": [144, 161, 178, 210, 215, 234, 273, 371, 372, 386, 391, 400, 411, 460, 686, 771, 935, 939], "highest_polar_longitudinal_frequency_cm-1": 1016}, "measured": ["Measured on ScVO4 (I41/a): highest zone-centre phonon 826.1 cm⁻¹ (powder, Raman)."], "structure": {"cell": {"a": 5.682, "b": 8.43, "c": 6.518}, "sites": [["Sc", "4a", 0, 0, 0], ["V", "4c", 0, 0.3599, 0.25], ["O", "8f", 0, 0.2449, 0.0433], ["O", "8g", 0.24, 0.9752, 0.25]], "relaxed_in": "r²SCAN", "starting_structure": "a calculated one from the Open Quantum Materials Database"}, "ground_state": {"method": "r²SCAN", "program": "dft", "energy_above_hull_meV_per_atom": 13, "magnetic_order": "none"}, "notes_on_the_results": {"notes": ["Of the 9.26 that the ions add to the mean permittivity, 1.76 comes from the vibration at 302 cm⁻¹ (kinetic energy 59% O and 41% Sc), 1.75 from that at 283 cm⁻¹ (65% Sc and 25% O) and 1.15 from that at 335 cm⁻¹ (61% O and 38% Sc). The lowest vibration that adds 0.1 or more is at 142 cm⁻¹ (51% Sc and 48% O), and adds 0.68. The polar vibrations' mean frequency, weighted by what each adds and taken over inverse squares, is 262 cm⁻¹.", "The lowest optical vibration's kinetic energy is 51% Sc and 48% O, and the highest one's 69% O and 31% V.", "The structure's symmetry forbids piezoelectricity.", "The remaining notes are on the crystal's structure and ground state.", "The crystal lies 13 meV per atom above another structure of this formula, a measured one (COD 4501809) in space group I4_1/amd."]}, "run_times": {"this_property": ["r²SCAN DFPT Γ-point phonons, permittivity and Born charges with their ground state (12 atoms, 60 k-points, further k-points of its own for the field's response): 19 s on 16 vCPUs (AMD EPYC)."]}}